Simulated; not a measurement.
{"material": "amorphous SiO₂/largely crystalline HfO₂ with an oxide layer of 50% Ra and 50% Yb", "family": "dipole layers between amorphous silica and largely crystalline hafnia", "design": {"dopant": "Yb", "codopant": "Ra", "share": 50}, "added_cations_1e14_per_cm2": {"Ra": 3.63, "Yb": 3.63}, "method": "Learned potentials made this structure. NEP89 quenched the two films, and PET-MAD relaxed them, and then, with every mass set to 25 u, melted the middle of the stack at 5000 K, held it at 3200 K for 4.5 ps, cooled it to 1400 K in 9 ps and then to 100 K, and relaxed it. r²SCAN in VASP at 420 eV (PAW, Γ point, dipole correction) then relaxed it for up to 12 steps, towards 0.12 eV/Å. Atoms tagged 0 stayed where the potentials put them, and those tagged 2 moved as one body. A threshold shift is the vacuum step of a blank, which is the same stack with a layer of HfO₂, less this stack's. The learned potential is poor for open 4f shells, so it melted Lu in place of Yb, and only the DFT relaxation tells the two apart. There Yb is trivalent, with its 4f electrons held in the core, so their levels are left out of the gap. Our DFT code has no PAW file of Eu, Gd or Yb with 4f in the core, so VASP calculated these cells. The undoped ones are our DFT code's.", "check_against_measurements": "This method missed its check: for six elements, differences between mean shifts were 0.32 V off, where 0.25 was allowed and predicting no change gives 0.44. That supports a large change's direction, and not its size. The other quantities are unchecked. No measured shift was compared for Ra. No measured shift was compared for Yb.", "limits": "There is no silicon channel, gate metal or fixed charge, and the layer was put at the interface by hand. The potentials have no explicit long-range electrostatics. PET-MAD's energies favour large dipoles more than r²SCAN's do, so it probably exaggerates differences between layers. The slab's free faces can set its gap. The melt's height is fixed by an assumed volume for each oxide, which the added thickness mostly repeats.", "note": "This is one small glass. Its step scatters from glass to glass by 0.6 to 1.2 V, depending on the layer, so only the mean of many is a prediction. A state's shares are of its weight inside VASP's PAW spheres, and another division would give other shares.", "zero_of_the_shifts": "The blank only adds HfO₂ to HfO₂, which should shift nothing, yet its vacuum step lies 0.26 ± 0.05 V from that of the stack with no layer, for an unknown cause. So the zero of these shifts is unsure by about that much, and those from the blank were mostly more negative than the measured ones.", "threshold_shift_of_all_cells_V": {"mean": -0.791, "standard_error": 0.085, "cells": 128, "mean_from_the_stack_with_no_layer": -0.526}, "r2SCAN": {"vacuum_step_hafnia_less_silica_eV": -1.5, "slab_gap_eV": 3.853, "highest_filled_state_shares": {"O": 0.93, "Si": 0.0, "Hf": 0.0, "Yb": 0.05, "Ra": 0.02}, "lowest_empty_state_shares": {"O": 0.15, "Si": 0.0, "Hf": 0.85, "Yb": 0.0, "Ra": 0.0}, "threshold_shift_V": 0.083, "largest_force_left_eV_per_angstrom": 0.902, "dopants": {"Ra": {"effective_coordination_number": 6.87, "oxygen_bond_angstrom": 2.812, "share_of_its_oxygens_on_Si": 0.54, "share_of_its_oxygens_on_Hf": 0.5}, "Yb": {"effective_coordination_number": 4.5, "oxygen_bond_angstrom": 2.147, "share_of_its_oxygens_on_Si": 0.56, "share_of_its_oxygens_on_Hf": 0.44}}, "Si_O_Si_bridges": 41, "oxygens_on_one_Si": 14, "O_O_bonds": 0}, "structure_from_the_learned_potentials": {"cell_angstrom": [10.5, 10.5, 30.0], "elements": "O O O O O O Si O O O O O Si Si O O Si O O Si O O Si Si O O O Si O Si Si O O O O O Si O O O Si O O Si Si Si O Si Si Si Si Si O O Si Si O O O O O Si O O Si O O O O O O O Hf O Hf Hf O Hf Hf Hf O Hf O O O O O O O Hf Hf O Hf Hf O O O O Hf O O O Hf O O O O Hf O O O O O Hf O O O Hf Hf Hf O Hf O O O Hf Hf O O O O O O O O O O Hf Hf O O O Hf O O Yb O O Ra Yb Ra O O O O Yb O O Ra Yb Ra O", "tags": "110111010000111101000011111101010110011010100010111110011111100110000001211121212222122121212111212211212112111221112111122221221122122221211122111111111111111111", "positions_angstrom": [[8.623, 5.01, 9.886], [4.574, 6.902, 14.548], [5.738, 10.232, 6.5], [1.333, 3.802, 11.76], [1.85, 2.84, 15.588], [4.123, 0.483, 11.037], [6.43, 6.566, 7.729], [9.24, 2.951, 11.596], [1.25, 0.537, 7.613], [0.655, 1.933, 5.493], [3.642, 8.702, 6.939], [6.142, 5.999, 9.25], [4.049, 1.257, 12.45], [3.813, 6.612, 10.694], [10.059, 1.325, 9.311], [5.074, 7.612, 17.125], [0.728, 7.141, 8.13], [2.219, 1.756, 9.704], [9.621, 7.134, 5.583], [8.644, 1.46, 8.468], [10.139, 5.967, 7.887], [3.02, 0.403, 5.82], [8.181, 3.561, 10.541], [6.321, 10.222, 13.764], [2.715, 7.546, 11.469], [5.76, 9.822, 15.163], [8.289, 9.742, 11.074], [0.035, 3.211, 12.601], [0.461, 9.756, 5.388], [7.221, 5.708, 10.447], [0.999, 1.764, 8.65], [6.845, 4.282, 11.227], [2.16, 6.698, 7.477], [0.858, 7.424, 9.726], [3.846, 2.834, 12.1], [4.944, 6.432, 7.014], [1.363, 0.512, 5.997], [7.781, 2.458, 9.431], [7.554, 7.063, 11.227], [7.773, 0.113, 8.242], [3.194, 0.428, 9.722], [8.379, 9.39, 6.071], [5.588, 1.13, 13.149], [7.14, 9.61, 7.128], [4.124, 10.233, 6.878], [3.674, 7.267, 7.649], [3.018, 0.708, 13.519], [10.28, 2.947, 6.478], [2.904, 4.134, 11.848], [7.771, 8.491, 11.944], [1.602, 8.486, 10.71], [8.458, 0.833, 15.543], [10.199, 4.289, 13.727], [0.056, 8.493, 7.534], [9.87, 8.713, 6.081], [4.074, 6.805, 16.124], [0.752, 9.117, 11.896], [4.38, 5.324, 16.833], [3.281, 5.064, 10.548], [3.245, 5.083, 13.159], [6.371, 9.015, 12.688], [9.252, 5.818, 6.531], [8.962, 2.128, 7.016], [4.988, 6.478, 11.85], [4.737, 5.807, 13.356], [9.746, 4.379, 5.887], [3.961, 7.389, 9.244], [6.796, 8.162, 7.792], [7.65, 5.815, 6.936], [4.055, 0.388, 8.371], [0.745, 3.134, 7.793], [2.274, 9.616, 9.79], [5.146, 6.713, 23.082], [8.65, 7.023, 20.944], [1.625, 0.357, 19.224], [8.402, 5.866, 19.111], [5.146, 2.829, 24.555], [6.737, 8.394, 20.577], [3.396, 4.125, 24.185], [1.549, 1.113, 14.871], [1.646, 2.83, 24.558], [6.898, 9.376, 24.183], [10.396, 0.346, 22.797], [6.896, 2.875, 22.601], [10.214, 7.85, 15.708], [5.149, 8.081, 24.553], [5.146, 0.021, 24.607], [7.186, 1.659, 18.848], [3.394, 2.874, 22.6], [1.764, 5.662, 19.329], [3.396, 9.375, 24.183], [1.567, 9.526, 20.79], [6.894, 4.125, 24.185], [10.425, 2.885, 20.54], [5.143, 9.509, 20.336], [3.255, 6.99, 19.001], [3.396, 0.347, 22.793], [8.992, 4.115, 19.953], [8.644, 6.711, 23.083], [10.4, 8.126, 22.597], [8.211, 10.436, 16.907], [8.432, 9.499, 20.157], [10.397, 9.373, 24.184], [0.397, 1.673, 13.023], [3.398, 5.598, 22.796], [0.047, 9.567, 18.708], [5.172, 2.182, 20.837], [1.646, 6.711, 23.081], [8.706, 1.707, 20.951], [3.761, 4.503, 19.3], [6.555, 4.72, 19.463], [8.647, 8.08, 24.554], [8.646, 0.022, 24.612], [7.02, 2.928, 20.351], [2.951, 9.509, 18.703], [1.389, 4.595, 17.766], [10.397, 2.873, 22.603], [8.786, 0.447, 18.836], [10.393, 8.257, 20.448], [3.322, 2.935, 20.453], [10.42, 1.688, 18.856], [5.148, 1.462, 23.083], [3.398, 8.124, 22.598], [1.646, 5.271, 24.608], [5.146, 5.271, 24.61], [5.11, 6.111, 18.744], [1.646, 1.461, 23.085], [8.648, 2.83, 24.558], [6.89, 7.3, 18.898], [8.315, 5.614, 17.22], [8.643, 5.271, 24.611], [6.895, 5.597, 22.796], [1.587, 7.013, 20.978], [6.9, 8.126, 22.598], [1.646, 8.08, 24.552], [6.899, 0.349, 22.795], [1.647, 0.021, 24.611], [3.371, 8.442, 20.446], [10.395, 4.125, 24.187], [2.992, 1.904, 18.737], [5.118, 6.943, 20.85], [1.662, 1.632, 20.936], [8.648, 1.463, 23.086], [10.394, 5.598, 22.797], [7.701, 2.256, 15.619], [3.183, 3.498, 17.107], [1.895, 10.386, 16.36], [2.516, 7.156, 16.092], [7.667, 7.621, 15.691], [5.944, 2.863, 14.645], [0.716, 6.832, 13.636], [4.682, 2.398, 16.11], [1.516, 4.163, 20.637], [10.034, 0.987, 15.359], [8.889, 8.329, 13.123], [1.151, 8.514, 16.969], [10.446, 6.776, 18.989], [5.841, 4.78, 13.863], [5.052, 0.105, 17.503], [9.689, 10.379, 12.437], [9.915, 3.838, 16.281], [7.924, 0.208, 14.057]]}, "structure_after_r2SCAN": {"cell_angstrom": [10.5, 10.5, 30.0], "elements": "O O O O O O Si O O O O O Si Si O O Si O O Si O O Si Si O O O Si O Si Si O O O O O Si O O O Si O O Si Si Si O Si Si Si Si Si O O Si Si O O O O O Si O O Si O O O O O O O Hf O Hf Hf O Hf Hf Hf O Hf O O O O O O O Hf Hf O Hf Hf O O O O Hf O O O Hf O O O O Hf O O O O O Hf O O O Hf Hf Hf O Hf O O O Hf Hf O O O O O O O O O O Hf Hf O O O Hf O O Yb O O Ra Yb Ra O O O O Yb O O Ra Yb Ra O", "tags": "110111010000111101000011111101010110011010100010111110011111100110000001211121212222122121212111212211212112111221112111122221221122122221211122111111111111111111", "positions_angstrom": [[8.602, 5.115, 9.787], [4.421, 7.407, 14.374], [5.738, 10.232, 6.5], [1.454, 3.865, 11.929], [1.655, 3.294, 15.444], [4.019, 0.579, 11.105], [6.43, 6.566, 7.729], [9.41, 3.106, 11.386], [1.25, 0.537, 7.613], [0.655, 1.933, 5.493], [3.642, 8.702, 6.939], [6.142, 5.999, 9.25], [4.001, 1.38, 12.506], [3.837, 6.659, 10.689], [10.06, 1.318, 9.276], [4.957, 8.215, 16.957], [0.728, 7.141, 8.13], [2.219, 1.773, 9.69], [9.621, 7.134, 5.583], [8.644, 1.46, 8.468], [10.139, 5.967, 7.887], [3.02, 0.403, 5.82], [8.237, 3.649, 10.451], [6.288, 10.409, 13.712], [2.692, 7.519, 11.47], [5.63, 10.112, 15.098], [8.496, 9.839, 11.344], [0.014, 3.316, 12.565], [0.461, 9.756, 5.388], [7.242, 5.802, 10.44], [0.999, 1.764, 8.65], [6.936, 4.361, 11.256], [2.16, 6.698, 7.477], [0.855, 7.437, 9.715], [3.995, 3.004, 12.245], [4.944, 6.432, 7.014], [1.363, 0.512, 5.997], [7.787, 2.52, 9.38], [7.536, 7.231, 11.068], [7.773, 0.113, 8.242], [3.184, 0.443, 9.731], [8.379, 9.39, 6.071], [5.569, 1.26, 13.058], [7.14, 9.61, 7.128], [4.124, 10.233, 6.878], [3.674, 7.267, 7.649], [2.91, 1.01, 13.613], [10.28, 2.947, 6.478], [2.996, 4.271, 11.97], [7.804, 8.544, 11.988], [1.59, 8.48, 10.722], [8.296, 1.225, 15.476], [10.048, 4.414, 13.608], [0.056, 8.493, 7.534], [9.87, 8.713, 6.081], [3.937, 7.456, 15.948], [0.766, 9.041, 11.951], [4.177, 5.97, 16.655], [3.368, 5.089, 10.609], [3.377, 5.278, 13.223], [6.412, 9.118, 12.728], [9.252, 5.818, 6.531], [8.962, 2.128, 7.016], [5.05, 6.674, 11.784], [4.792, 6.196, 13.345], [9.746, 4.379, 5.887], [3.961, 7.389, 9.244], [6.796, 8.162, 7.792], [7.65, 5.815, 6.936], [4.055, 0.388, 8.371], [0.745, 3.134, 7.793], [2.281, 9.621, 9.821], [5.002, 7.416, 22.816], [8.556, 7.657, 20.701], [1.553, 1.016, 18.812], [8.273, 6.498, 18.927], [5.002, 3.532, 24.289], [6.619, 9.021, 20.31], [3.252, 4.828, 23.919], [1.381, 1.544, 14.876], [1.502, 3.532, 24.292], [6.754, 10.079, 23.917], [10.252, 1.049, 22.531], [6.752, 3.578, 22.335], [10.444, 9.254, 15.015], [5.005, 8.784, 24.287], [5.002, 0.724, 24.341], [7.111, 2.38, 18.577], [3.25, 3.577, 22.334], [1.636, 6.336, 19.032], [3.252, 10.078, 23.917], [1.429, 10.181, 20.471], [6.75, 4.828, 23.919], [10.293, 3.508, 20.281], [5.052, 10.142, 20.149], [3.112, 7.667, 18.787], [3.252, 1.05, 22.527], [8.838, 4.752, 19.77], [8.5, 7.414, 22.817], [10.256, 8.829, 22.331], [8.022, 10.889, 16.868], [8.312, 10.134, 19.992], [10.253, 10.076, 23.918], [0.298, 1.765, 13.053], [3.254, 6.301, 22.53], [-0.126, 10.242, 18.476], [5.026, 2.875, 20.587], [1.502, 7.414, 22.815], [8.563, 2.342, 20.707], [3.611, 5.199, 19.11], [6.429, 5.356, 19.167], [8.503, 8.783, 24.288], [8.502, 0.725, 24.346], [6.888, 3.59, 20.079], [2.972, 10.212, 18.547], [1.281, 5.343, 17.422], [10.253, 3.576, 22.337], [8.666, 1.077, 18.685], [10.297, 8.949, 20.192], [3.163, 3.597, 20.181], [10.262, 2.353, 18.608], [5.004, 2.165, 22.816], [3.254, 8.827, 22.332], [1.502, 5.974, 24.342], [5.002, 5.974, 24.344], [4.953, 6.759, 18.533], [1.502, 2.164, 22.819], [8.504, 3.534, 24.292], [6.787, 7.896, 18.665], [8.498, 6.284, 17.074], [8.499, 5.974, 24.345], [6.751, 6.3, 22.529], [1.448, 7.656, 20.743], [6.756, 8.829, 22.332], [1.502, 8.783, 24.286], [6.755, 1.052, 22.529], [1.503, 0.724, 24.344], [3.246, 9.118, 20.197], [10.251, 4.828, 23.921], [2.85, 2.629, 18.462], [4.995, 7.591, 20.621], [1.524, 2.291, 20.67], [8.504, 2.166, 22.82], [10.25, 6.3, 22.531], [7.434, 2.566, 15.408], [3.068, 4.121, 16.82], [1.655, 11.142, 16.604], [2.383, 7.877, 15.942], [7.61, 8.152, 15.62], [5.792, 3.305, 14.276], [0.807, 6.887, 13.666], [4.48, 3.021, 15.746], [1.332, 4.814, 20.298], [9.854, 1.558, 15.426], [8.791, 8.11, 13.209], [0.933, 9.172, 16.762], [10.4, 7.554, 18.684], [6.022, 5.358, 13.917], [5.028, 0.823, 17.3], [9.817, 10.152, 12.947], [9.664, 4.237, 16.192], [7.889, 0.358, 14.095]]}, "run_times": ["melt and quench of 2 cells with the learned potential PET-MAD, 64 runs (162 atoms): 2,057 to 6,083 s each on 4 vCPUs (AMD EPYC, Intel Xeon).", "r²SCAN relaxation in VASP, 128 runs (162 atoms): 1,213 to 7,098 s each on 16 vCPUs (AMD EPYC, Intel Xeon).", "HSE06 single point in VASP, 4 runs (162 atoms): 1,849 to 2,240 s each on 16 vCPUs (AMD EPYC, Intel Xeon)."]}